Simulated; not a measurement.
{"property": "core-level binding energies and their shifts (XPS)", "surface": "hydroxylated monoclinic ZrO₂(-111), with 4.5 bridging OH per nm²", "species": "SOCl2 (thionyl chloride), after a reaction on the surface. It is split into OS (bonded to the surface's O and Zr), HCl (with H from the slab, bonded to the surface's Zr) and Cl (bonded to the surface's Zr). Within the adsorbate 2 S–Cl bonds opened. Within the slab 1 Zr–O and 1 O–H bonds opened.", "structure_from": "r²SCAN+rVV10 in our DFT code relaxed it, after a search with a learned potential. That search was for the whole adsorbate and met this product on the way, so other products may lie lower, and the barrier to it wasn't calculated. In that functional it lies at -2.93 eV from the clean slab and the free adsorbate.", "series": ["Core levels of the products of the adsorption of chlorinating gases on hydroxylated monoclinic ZrO₂(-111), with 4.5 bridging OH per nm², changing the gas", "Core levels of the products of the adsorption of compounds of S on hydroxylated monoclinic ZrO₂(-111), with 4.5 bridging OH per nm², changing the ligands", "Core levels of the products of the adsorption of SOCl2 on hydroxylated crystalline oxides, changing the oxide"], "slab": "The slab was cut from the bulk crystal, with 3 trilayers, of which the lowest is held. Water was split on it, at places that were sought with the learned potential PET-MAD and ranked in r²SCAN+rVV10. Its back has the same ending, which is held too. Here its cell has 12 H, 79 O, 36 Zr, S and 2 Cl in all, on 1.33 nm², which makes 0.75 of the added species per nm². Every OH bridges two Zr, whereas half of those on the like face of HfO₂ are terminal, so the two differ in their sites as well as their cation.", "definition": "A binding energy is the energy that takes one electron out of that atom's core shell, with the other electrons relaxed and the nuclei held, as in the main line of an X-ray photoelectron spectrum (XPS). It counts from the clean face's vacuum level, with the substrate's own lines held where they are on the clean face, as spectra are aligned in practice. A measured spectrum counts from the sample's Fermi level, and so lies several eV lower, so it's the distances between the lines here, the substrate's included, that compare with one. A shift is this line less the other, so that a positive one is a higher binding energy. Its initial-state part is the change in the depth of the shell's Kohn–Sham level without a hole, and its final-state part is the rest, which is negative where the hole is better screened. Satellites, multiplets and vibrations are left out.", "method": "Plane-wave PAW DFT in VASP 6.6.1, in r²SCAN, HSE06 and PBEsol, all on that one structure, with a cutoff of 450 eV, real-space projectors, Gaussian smearing of 0.05 eV, the Γ point, and the Coulomb kernel cut off across the vacuum. The PAW files are H, O, Zr_sv, S_GW and Cl_GW. Each energy is the difference of two self-consistent total energies, with and without the hole (ΔSCF). The hole is spherical and has no spin, and the rest of the core is frozen. The runs have no spin. The electron leaves the slab. Our own classical correction turns the thin slab, with a hole in every cell, into a thick solid with one hole. It treats the hole as a charge in a layered dielectric (after Komsa and Pasquarello, Phys. Rev. Lett. 110, 095505, 2013), whose permittivity is the slab's own answer to a field in r²SCAN. With a hole the bands' fillings are held, with few or no empty bands, so VASP's warnings of too few bands and of their order are expected. The energy is minimised until a step gains under 3 meV, or for at most 16 steps (twice, if those still gain over 30), in PBEsol from the ground state's orbitals, and then in each other functional from the last one's. That aims at the state which grows out of the ground state, though where the hole pulls an empty level down, electrons can drift into it. Charges are Bader's, from critic2, and count the hole's own. They're only a rough guide to a shift, since a hole makes its atom's basin swell, and the border between two atoms of one element moves easily. So a species' gain of Bader electrons overstates what the hole draws from the slab, most of all where its atom is bonded to the surface. A bond here is a distance within about 0.4 Å of the sum of two covalent radii.", "scale": "The calculation gives only differences, so each functional is made to match one measured line of each element, which no shift depends on: Cl 2p3/2 at 207.39 eV in HCl gas (as given by Beach, 1985); S 2p3/2 at 170.2 eV in H2S gas (as given by Jolly, 1980); O 1s at 539.9 eV in H2O gas (as given by Ozaki et al., 2016); Zr 3d5/2 at 178.8 eV from the Fermi level in zirconium (as given by the X-Ray Data Booklet), with HSE06 made to match r²SCAN on ZrCl4 gas instead. ", "known_errors": "Our lab check was on OH, water and small molecules on oxides, half of them on TiO₂. r²SCAN missed 14 measured shifts between two lines of one element in one sample by 0.30 eV on average, or 11% of their mean size (HSE06 by 0.31 eV and PBEsol by 0.29 eV), and by 1.1 at most, and had the right sign in 14 of the 14 of 0.2 eV or more. It missed 4 distances between lines of unlike elements by 0.34 eV on average, or 0.16% (HSE06 by 0.26 eV and PBEsol by 0.53 eV), and by 0.5 at most. That met our own marks. It had no case like this one, with such a species on this sort of substrate, so these values' errors may be larger. A transition metal's own line in a compound is less sure: r²SCAN missed 6 measured shifts of Ti, Cr, Fe and Co between gases by 0.45 eV on average, or 18% (HSE06 by 0.30 eV). The scale of Zr is set in a metallic crystal, and carries over to other materials less well. On such scales r²SCAN's binding energies of gases were off from measurements by -0.1 to +0.1 eV for Sn, -1.2 to -0.3 eV for Ti, -1.1 to -0.3 eV for Cr, +0.3 to +0.4 eV for Fe and +0.2 to +0.9 eV for Co (at most 0.3%), and no other element was tested. A distance between such a line and another element's has that error too, and shifts between like compounds should be surer. On the molecules by which we chose the PAW files, r²SCAN's shifts differed on average from those of all-electron PySCF, whose whole core relaxes, by 0.09 eV for Cl (3%; 7 molecules; 0.03 eV in the final-state part alone), 0.29 eV for S (6%; 6 molecules; 0.05 eV in the final-state part alone), 0.03 eV for O (2%; 8 molecules; 0.05 eV in the final-state part alone) and 0.05 eV for Zr (2%; 4 molecules; 0.05 eV in the final-state part alone). In tests on a few insulators and semiconductors, a line moved by 0.03 eV on average and 0.16 at most with the holes twice as far apart, at the same coverage (21 holes, in PBEsol); by 0.03 eV on average and 0.10 at most with a thicker slab (9 holes, in PBEsol); by 0.01 eV on average and 0.08 at most with a finer k-mesh (15 holes, in PBEsol); by 0.03 eV on average and 0.13 at most with a cutoff of 600 eV and exact projectors (9 holes, in r²SCAN). Between our thin slabs of one compound, the distance of the substrate's own lines from each other varies by up to about 0.4 eV (0.7 in SrTiO₃). No shift of a surface species from a free molecule was checked against measurements, and such a one also has the error of the face's vacuum level. The lines are for this coverage, and include the field of the species in the other cells. In three PBEsol tests outside metals, a quarter of the coverage moved a line by 0.14 to 0.37 eV, or 14 to 27% of the species' change to the vacuum level. A line also depends on its structure: bonds 0.02 Å shorter moved one molecule's Hf 4f by 0.22 eV.", "substrate": {"about": "Its own lines are of a hole on one atom near the clean slab's middle, which is only 5 Å under its outermost atoms, moved by their initial-state shifts to the mean of that element's atoms there.", "binding_energy_eV": {"Zr 3d5/2": {"r²SCAN": 186.1, "HSE06": 186.12, "PBEsol": 185.78}, "O 1s": {"r²SCAN": 534.66, "HSE06": 534.63, "PBEsol": 534.83}}, "standard_deviation_of_those_atoms'_levels_in_r²SCAN_eV": {"Zr": 0.05, "O": 0.22}, "electronic_permittivity_in_the_slab's_middle_in_r²SCAN": 4.9, "change_of_the_vacuum_level_from_the_clean_face's_in_r²SCAN_eV": 0.71}, "lines": [{"line": "Cl 2p3/2", "atom": "Cl1", "which_is": "Cl, bonded to Zr of the surface", "atoms_like_it_with_itself": 1, "bond_lengths_ang": {"surface Zr": [2.64]}, "hydrogen_bonds": ["accepted from O, 2.48 Å from the H", "accepted from O, 2.58 Å from the H"], "height_over_the_clean_face's_outermost_heavy_atom_ang": 1.0, "binding_energy_eV": {"r²SCAN": 202.17, "HSE06": 202.17, "PBEsol": 202.29}, "shifts": [{"from": "free SOCl2's Cl bonded to S", "eV": {"r²SCAN": -4.26, "HSE06": -4.28, "PBEsol": -4.14}, "initial-state_part_in_r²SCAN_eV": -3.07, "final-state_part_in_r²SCAN_eV": -1.19}], "in_r²SCAN": {"bader_charge_without_and_with_the_hole_e": [-0.73, 0.02], "species'_gain_of_bader_electrons_with_the_hole": 0.23, "correction_for_the_hole's_images_already_included_eV": 2.49}}, {"line": "S 2p3/2", "atom": "S2", "which_is": "S in OS, bonded to O, and to 2 O of the surface", "atoms_like_it_with_itself": 1, "bond_lengths_ang": {"O": [1.5], "surface O": [1.56, 1.63]}, "height_over_the_clean_face's_outermost_heavy_atom_ang": 0.8, "binding_energy_eV": {"r²SCAN": 172.19, "HSE06": 172.48, "PBEsol": 171.91}, "shifts": [{"from": "free SOCl2's S bonded to O and 2 Cl", "eV": {"r²SCAN": -2.2, "HSE06": -2.1, "PBEsol": -2.25}, "initial-state_part_in_r²SCAN_eV": -0.81, "final-state_part_in_r²SCAN_eV": -1.39}], "in_r²SCAN": {"bader_charge_without_and_with_the_hole_e": [2.48, 1.92], "species'_gain_of_bader_electrons_with_the_hole": 1.03, "correction_for_the_hole's_images_already_included_eV": 2.43}}, {"line": "O 1s", "atom": "O3", "which_is": "O in OS, bonded to S, and to Zr of the surface", "atoms_like_it_with_itself": 1, "bond_lengths_ang": {"S": [1.5], "surface Zr": [2.25]}, "height_over_the_clean_face's_outermost_heavy_atom_ang": 0.8, "binding_energy_eV": {"r²SCAN": 536.61, "HSE06": 536.64, "PBEsol": 536.65}, "shifts": [{"from": "the substrate's own line", "eV": {"r²SCAN": 1.95, "HSE06": 2.01, "PBEsol": 1.82}, "initial-state_part_in_r²SCAN_eV": 1.11, "final-state_part_in_r²SCAN_eV": 0.84}, {"from": "free SOCl2's O bonded to S", "eV": {"r²SCAN": -2.53, "HSE06": -2.42, "PBEsol": -2.55}, "initial-state_part_in_r²SCAN_eV": -1.26, "final-state_part_in_r²SCAN_eV": -1.27}], "in_r²SCAN": {"bader_charge_without_and_with_the_hole_e": [-1.31, -0.76], "species'_gain_of_bader_electrons_with_the_hole": 0.37, "correction_for_the_hole's_images_already_included_eV": 2.44}}, {"line": "Cl 2p3/2", "atom": "Cl4", "which_is": "Cl in HCl, bonded to H, and to Zr of the surface", "atoms_like_it_with_itself": 1, "bond_lengths_ang": {"H": [1.35], "surface Zr": [2.95]}, "hydrogen_bonds": ["accepted from O, 2.55 Å from the H", "donated to O, 1.54 Å from the H"], "height_over_the_clean_face's_outermost_heavy_atom_ang": 1.2, "binding_energy_eV": {"r²SCAN": 204.92, "HSE06": 204.95, "PBEsol": 204.88}, "shifts": [{"from": "free SOCl2's Cl bonded to S", "eV": {"r²SCAN": -1.51, "HSE06": -1.5, "PBEsol": -1.54}, "initial-state_part_in_r²SCAN_eV": -0.9, "final-state_part_in_r²SCAN_eV": -0.61}], "in_r²SCAN": {"bader_charge_without_and_with_the_hole_e": [-0.5, 0.16], "species'_gain_of_bader_electrons_with_the_hole": 0.16, "correction_for_the_hole's_images_already_included_eV": 2.56}}, {"line": "Zr 3d5/2", "atom": "Zr5", "which_is": "surface Zr bonded to 6 O, and to Cl of the species", "atoms_like_it_with_itself": 1, "bond_lengths_ang": {"O": [2.01, 2.03, 2.09, 2.12, 2.19, 2.27], "species Cl": [2.95]}, "height_over_the_clean_face's_outermost_heavy_atom_ang": -1.6, "binding_energy_eV": {"r²SCAN": 185.87, "HSE06": 185.87, "PBEsol": 185.57}, "shifts": [{"from": "the substrate's own line", "eV": {"r²SCAN": -0.24, "HSE06": -0.25, "PBEsol": -0.21}, "initial-state_part_in_r²SCAN_eV": -0.35, "final-state_part_in_r²SCAN_eV": 0.11}], "in_r²SCAN": {"bader_charge_without_and_with_the_hole_e": [2.62, 2.68], "correction_for_the_hole's_images_already_included_eV": 2.21}}, {"line": "Zr 3d5/2", "atom": "Zr6", "which_is": "surface Zr bonded to 6 O, and to Cl of the species", "atoms_like_it_with_itself": 1, "bond_lengths_ang": {"O": [2.06, 2.07, 2.09, 2.1, 2.33, 2.34], "species Cl": [2.64]}, "height_over_the_clean_face's_outermost_heavy_atom_ang": -1.5, "binding_energy_eV": {"r²SCAN": 186.26, "HSE06": 186.28, "PBEsol": 185.93}, "shifts": [{"from": "the substrate's own line", "eV": {"r²SCAN": 0.15, "HSE06": 0.16, "PBEsol": 0.15}, "initial-state_part_in_r²SCAN_eV": 0.09, "final-state_part_in_r²SCAN_eV": 0.06}], "in_r²SCAN": {"bader_charge_without_and_with_the_hole_e": [2.64, 2.67], "correction_for_the_hole's_images_already_included_eV": 2.25}}, {"line": "O 1s", "atom": "O7", "which_is": "surface O bonded to 3 Zr, and to S of the species", "atoms_like_it_with_itself": 1, "bond_lengths_ang": {"Zr": [2.33, 2.33, 2.57], "species S": [1.63]}, "height_over_the_clean_face's_outermost_heavy_atom_ang": -0.7, "binding_energy_eV": {"r²SCAN": 536.67, "HSE06": 536.72, "PBEsol": 536.7}, "shifts": [{"from": "the substrate's own line", "eV": {"r²SCAN": 2.01, "HSE06": 2.09, "PBEsol": 1.87}, "initial-state_part_in_r²SCAN_eV": 1.58, "final-state_part_in_r²SCAN_eV": 0.43}], "in_r²SCAN": {"bader_charge_without_and_with_the_hole_e": [-1.34, -0.81], "correction_for_the_hole's_images_already_included_eV": 2.36}}, {"line": "Zr 3d5/2", "atom": "Zr8", "which_is": "surface Zr bonded to 6 O, and to O of the species", "atoms_like_it_with_itself": 1, "bond_lengths_ang": {"O": [2.02, 2.04, 2.14, 2.18, 2.2, 2.57], "species O": [2.25]}, "height_over_the_clean_face's_outermost_heavy_atom_ang": -1.3, "binding_energy_eV": {"r²SCAN": 186.45, "HSE06": 186.5, "PBEsol": 186.11}, "shifts": [{"from": "the substrate's own line", "eV": {"r²SCAN": 0.34, "HSE06": 0.37, "PBEsol": 0.32}, "initial-state_part_in_r²SCAN_eV": 0.21, "final-state_part_in_r²SCAN_eV": 0.13}], "in_r²SCAN": {"bader_charge_without_and_with_the_hole_e": [2.66, 2.71], "correction_for_the_hole's_images_already_included_eV": 2.23}}, {"line": "O 1s", "atom": "O9", "which_is": "surface O bonded to Zr, and to S of the species", "atoms_like_it_with_itself": 1, "bond_lengths_ang": {"Zr": [2.24], "species S": [1.56]}, "hydrogen_bonds": ["accepted from Cl, 1.54 Å from the H"], "height_over_the_clean_face's_outermost_heavy_atom_ang": 0.4, "binding_energy_eV": {"r²SCAN": 536.64, "HSE06": 536.66, "PBEsol": 536.68}, "shifts": [{"from": "the substrate's own line", "eV": {"r²SCAN": 1.98, "HSE06": 2.02, "PBEsol": 1.85}, "initial-state_part_in_r²SCAN_eV": 1.36, "final-state_part_in_r²SCAN_eV": 0.62}], "in_r²SCAN": {"bader_charge_without_and_with_the_hole_e": [-1.33, -0.79], "correction_for_the_hole's_images_already_included_eV": 2.43}}], "agreement_of_the_functionals": {"shifts_whose_sign_they_agree_on": 10, "shifts_whose_sign_they_disagree_on": 0, "their_mean_span": "0.11 eV, or 7% of the shifts' mean size"}, "clean_face's_top_atoms'_binding_energies_in_r²SCAN_eV": ["O bonded to H and 2 Zr, 0.0 Å deep: 535.68", "O bonded to H and 2 Zr, 0.3 Å deep: 536.22", "Zr bonded to 7 O, 1.2 Å deep: 186.55", "O bonded to 3 Zr, 1.2 Å deep: 534.07", "Zr bonded to 6 O, 1.7 Å deep: 185.88", "O bonded to 4 Zr, 2.6 Å deep: 534.58", "Zr bonded to 7 O, 2.0 Å deep: 186.24", "O bonded to 3 Zr, 1.8 Å deep: 534.34", "O bonded to 3 Zr, 2.8 Å deep: 534.17"], "structure": {"about": "In Å, with z along the outward normal. The atoms with lines are numbered, and the rest of the species and the slab's nearest atoms follow.", "cell_ang": [[11.97, 0.0, 0.0], [-4.981, 11.115, 0.0], [0.0, 0.0, 22.0]], "atoms": ["Cl1 0.00 0.00 0.00", "S2 -1.97 2.32 -0.22", "O3 -1.17 3.58 -0.19", "Cl4 -5.95 3.79 0.25", "Zr5 -6.65 3.52 -2.60", "Zr6 -0.88 -0.27 -2.47", "O7 -1.59 1.81 -1.72", "Zr8 -0.35 4.00 -2.24", "O9 -3.43 2.71 -0.60", "H -4.72 3.26 0.03", "O -6.64 3.15 -4.58", "O 1.00 5.50 -2.22", "O -6.99 5.51 -2.33", "O 0.57 3.09 -3.82", "O -2.23 -1.72 -1.88", "O 1.03 0.42 -2.88", "O -0.98 -0.59 -4.54", "O -7.88 1.99 -1.91", "O 0.27 -2.02 -2.36", "O -4.63 4.14 -2.77", "O -1.51 5.77 -1.92", "O 1.22 2.80 -1.33", "O -5.44 1.71 -2.35", "O -2.18 3.85 -3.45", "Zr -3.59 2.31 -2.80", "O -8.75 4.00 -3.32", "O -2.99 0.34 -3.29", "H 0.98 2.19 -0.62", "H -4.72 5.85 -0.63", "H 2.52 0.23 -0.50", "O 3.07 -0.35 -1.04", "H -4.65 -0.33 -0.62", "Zr 2.22 -1.38 -2.72", "Zr -0.26 7.28 -2.65"]}, "run_times": ["the ground state of a slab in VASP, in PBEsol and then r²SCAN and then HSE06, with its answer to a field (130 atoms): 2,468 s on 16 vCPUs (Intel Xeon).", "a core hole of a slab in VASP, in PBEsol and then r²SCAN and then HSE06, 9 runs (130 atoms): 1,537 to 2,827 s each on 16 vCPUs (AMD EPYC, Intel Xeon)."]}